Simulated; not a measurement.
{"material": "Nb₃Ir on diamond(110)", "family": "contacts to diamond", "design": {"semiconductor": "diamond", "face": "(110)", "contact": "Nb3Ir", "termination": null}, "name": "Nb₃Ir on diamond(110)", "semiconductor": "diamond", "semiconductor_face": "(110)", "contact": "Nb3Ir", "contact_structure": "relaxed from COD 4124664", "contact_space_group": "Pm-3n", "spin": "none, so any magnetic order is left out", "terminating_element": null, "segregated_element": null, "method": "Periodic cells of alternating semiconductor and contact, each with two interfaces and its own orientation of the contact, which takes the strain. The learned potential PET-MAD chose each cell's endings and arrangement. Our DFT code then relaxed all but the semiconductor's middle in r²SCAN (PAW, 480 eV). A barrier joins r²SCAN's Fermi level to the bulk's HSE06 band edges through the electrostatic potential in that middle, with spin–orbit coupling in the valence edge. It and the interface energy are means of the cell's two interfaces. The interface energy is against the bulk semiconductor and the strained contact, whose strain energy is the learned potential's, at the chemical potentials given, which are in the middle of any range that is left free, and against the pure element for any added atoms. That with no reservoir has each cell at the potentials that favour it least, of those that the two crystals allow. A relaxation has settled once its forces are under 0.12 eV/Å and the next step promises under 0.03 eV, or once they are under 0.35 eV/Å and two steps have gained under 0.03 eV.", "check_against_measurements": {"summary": "This method failed its comparison with measurements on such contacts. Against published hole barriers of 38 contacts on bare or terminated diamond, it was 0.62 eV off (root mean square), and 0.31 eV too high on average. The difference between two contacts or terminations was 0.66 eV off, which ties with the 0.67 eV of predicting none. Compounds and interface energies are unchecked. That comparison came before terminated faces were made to keep their order, and a rerun of most of those cases was no better. The calculated gap is 5.30 eV, against a measured 5.47 (as quoted by Baumann and Nemanich, Journal of Applied Physics 83, 2072, 1998). So these values are this method's, and aren't known to be a real contact's.", "properties": {}}, "notes": ["every interface is clean and at 0 K; the search lets the outer 3 to 4 Å of each crystal mix, which for a reactive metal can take up most or all of the contact, as that may be only 11 Å thick", "the search is short and can miss the lowest arrangement, and the barriers have no image lowering or band bending", "the k-mesh is shifted to leave out the zone's centre, so states at a band's very edge aren't sampled; a negative barrier means that the Fermi level lies in the band, and its size is rough", "VASP supplied the band edges' small steps from the k-mesh to the true extrema, and the spin–orbit shift"], "electron_barrier_eV": 4.32, "hole_barrier_eV": 0.98, "hse06_band_gap_eV": 5.3, "interface_energy_J_per_m2": 3.77, "interface_energy_with_no_reservoir_J_per_m2": 3.89, "values_are": "means over the cells", "cells_without_a_result": 0, "barrier_standard_error_eV": 0.12, "barrier_standard_error_is": "from these cells' scatter", "chemical_potentials_against_the_elements_eV": {"C": 0.0, "Nb": -0.33, "Ir": -0.98}, "cells": [{"contact_face": "(110)", "contact_strains_percent": [-2.2, -2.2], "area_angstrom2": 35.9, "formula": "C104Ir6Nb20", "electron_barrier_eV": 4.44, "hole_barrier_eV": 0.86, "interface_energy_J_per_m2": 3.67, "k_mesh": [6, 4, 1], "largest_force_eV_per_angstrom": 0.337, "relaxation_settled": true, "thickest_mixed_layer_angstrom": 0.0, "contact_atoms": 26, "contact_atoms_over_3.6_angstrom_from_the_semiconductors": 14, "structure_from_the_learned_potential": {"lattice_angstrom": [[5.035, 0.0, 0.0], [0.0, 7.121, 0.0], [-0.002, -3.544, 29.011]], "species": ["Nb", "Nb", "Ir", "Ir", "Nb", "Nb", "Nb", "Nb", "C", "C", "C", "C", "C", "C", "C", "C", "C", "C", "C", "C", "C", "C", "C", "C", "C", "C", "C", "C", "C", "C", "C", "C", "C", "C", "C", "C", "C", "C", "C", "C", "C", "C", "C", "C", "C", "C", "C", "C", "C", "C", "C", "C", "C", "C", "C", "C", "C", "C", "C", "C", "C", "C", "C", "C", "C", "C", "C", "C", "C", "C", "C", "C", "C", "C", "C", "C", "C", "C", "C", "C", "C", "C", "C", "C", "C", "C", "C", "C", "C", "C", "C", "C", "C", "C", "C", "C", "C", "C", "C", "C", "C", "C", "C", "C", "C", "C", "C", "C", "C", "C", "C", "C", "Nb", "Nb", "Nb", "Nb", "Ir", "Ir", "Nb", "Nb", "Nb", "Nb", "Nb", "Nb", "Ir", "Ir", "Nb", "Nb", "Nb", "Nb"], "cartesian_positions_angstrom": [[3.77, 0.218, -11.152], [1.254, 2.1, -11.066], [1.249, 6.451, -10.337], [3.766, 2.947, -10.263], [3.778, 5.578, -8.932], [1.256, 3.81, -8.797], [-0.002, 1.076, -8.585], [2.498, 1.061, -8.582], [1.252, 5.377, -6.978], [2.524, 6.225, -6.965], [5.012, 6.222, -6.962], [2.477, 2.65, -6.924], [0.012, 2.651, -6.918], [3.762, 1.818, -6.873], [3.766, 5.387, -6.842], [1.244, 1.786, -6.826], [1.248, 4.461, -5.702], [-0.002, 3.582, -5.697], [2.502, 3.581, -5.7], [3.768, 4.437, -5.678], [2.514, 7.132, -5.664], [-0.002, 0.012, -5.664], [3.774, 0.887, -5.648], [1.257, 0.87, -5.627], [1.256, 5.34, -4.415], [-0.005, 6.221, -4.411], [0.002, 2.676, -4.41], [2.515, 6.226, -4.41], [2.508, 2.67, -4.408], [3.771, 5.335, -4.399], [3.774, 1.783, -4.402], [1.255, 1.773, -4.388], [0.0, 0.0, -3.147], [3.777, 4.451, -3.147], [0.0, 3.561, -3.147], [3.777, 0.89, -3.147], [2.518, 0.0, -3.147], [1.259, 4.451, -3.147], [2.518, 3.561, -3.147], [1.259, 0.89, -3.147], [1.259, 1.78, -1.888], [0.0, 6.231, -1.888], [1.259, 5.341, -1.888], [0.0, 2.67, -1.888], [3.777, 1.78, -1.888], [2.518, 6.231, -1.888], [3.777, 5.341, -1.888], [2.518, 2.67, -1.888], [2.518, 3.561, -0.629], [1.259, 0.89, -0.629], [2.518, 0.0, -0.629], [1.259, 4.451, -0.629], [0.0, 3.561, -0.629], [3.777, 0.89, -0.629], [0.0, 0.0, -0.629], [3.777, 4.451, -0.629], [3.777, 5.341, 0.629], [2.518, 2.67, 0.629], [3.777, 1.78, 0.629], [2.518, 6.231, 0.629], [1.259, 5.341, 0.629], [0.0, 2.67, 0.629], [1.259, 1.78, 0.629], [0.0, 6.231, 0.629], [0.0, 0.0, 1.888], [3.777, 4.451, 1.888], [0.0, 3.561, 1.888], [3.777, 0.89, 1.888], [2.518, 0.0, 1.888], [1.259, 4.451, 1.888], [2.518, 3.561, 1.888], [1.259, 0.89, 1.888], [1.259, 1.78, 3.147], [0.0, 6.231, 3.147], [1.259, 5.341, 3.147], [0.0, 2.67, 3.147], [3.777, 1.78, 3.147], [2.518, 6.231, 3.147], [3.777, 5.341, 3.147], [2.518, 2.67, 3.147], [3.774, 0.892, 4.39], [1.258, 0.891, 4.4], [1.256, 4.451, 4.409], [5.033, 3.564, 4.407], [2.518, -0.001, 4.405], [2.515, 3.562, 4.405], [5.032, 0.001, 4.402], [3.774, 4.445, 4.404], [3.774, 1.779, 5.639], [1.258, 1.79, 5.659], [1.263, 5.337, 5.669], [2.523, 2.674, 5.668], [5.028, 2.672, 5.668], [2.518, 6.225, 5.672], [5.044, 6.227, 5.668], [3.782, 5.345, 5.67], [3.777, 0.875, 6.877], [1.26, 0.893, 6.908], [2.52, 0.011, 6.925], [5.035, 0.01, 6.923], [1.255, 4.436, 6.946], [5.024, 3.581, 6.957], [2.522, 3.581, 6.959], [3.774, 4.463, 6.957], [3.777, 1.788, 8.075], [1.258, 5.392, 8.103], [1.257, 1.826, 8.128], [5.008, 2.655, 8.178], [2.544, 2.653, 8.178], [0.01, 6.219, 8.217], [2.504, 6.223, 8.222], [3.773, 5.375, 8.232], [5.026, 1.082, 9.839], [2.527, 1.077, 9.838], [3.77, 3.822, 10.055], [1.249, 5.593, 10.196], [1.249, 2.974, 11.505], [3.77, 6.465, 11.591], [3.768, 2.115, 12.322], [1.253, 0.235, 12.415], [5.028, 4.705, 13.19], [2.513, 4.703, 13.192], [3.768, 0.29, 14.219], [1.251, 2.046, 14.245], [1.25, 6.498, 15.129], [3.767, 2.935, 15.132], [3.767, 5.606, 16.023], [1.25, 3.85, 16.049], [5.029, 1.143, 17.078], [2.509, 1.143, 17.082]]}, "structure_relaxed_in_r2scan": {"lattice_angstrom": [[5.035, 0.0, 0.0], [0.0, 7.121, 0.0], [-0.001, -3.558, 28.955]], "species": ["Nb", "Nb", "Ir", "Ir", "Nb", "Nb", "Nb", "Nb", "C", "C", "C", "C", "C", "C", "C", "C", "C", "C", "C", "C", "C", "C", "C", "C", "C", "C", "C", "C", "C", "C", "C", "C", "C", "C", "C", "C", "C", "C", "C", "C", "C", "C", "C", "C", "C", "C", "C", "C", "C", "C", "C", "C", "C", "C", "C", "C", "C", "C", "C", "C", "C", "C", "C", "C", "C", "C", "C", "C", "C", "C", "C", "C", "C", "C", "C", "C", "C", "C", "C", "C", "C", "C", "C", "C", "C", "C", "C", "C", "C", "C", "C", "C", "C", "C", "C", "C", "C", "C", "C", "C", "C", "C", "C", "C", "C", "C", "C", "C", "C", "C", "C", "C", "Nb", "Nb", "Nb", "Nb", "Ir", "Ir", "Nb", "Nb", "Nb", "Nb", "Nb", "Nb", "Ir", "Ir", "Nb", "Nb", "Nb", "Nb"], "cartesian_positions_angstrom": [[3.776, 0.195, -11.126], [1.259, 2.079, -11.05], [1.259, 6.434, -10.266], [3.776, 2.926, -10.235], [3.778, 5.574, -8.949], [1.26, 3.856, -8.903], [0.004, 1.069, -8.545], [2.513, 1.069, -8.545], [1.258, 5.36, -6.964], [2.519, 6.219, -6.954], [5.033, 6.22, -6.954], [2.485, 2.641, -6.922], [0.031, 2.64, -6.922], [3.776, 1.822, -6.846], [3.776, 5.396, -6.849], [1.259, 1.77, -6.794], [1.258, 4.466, -5.693], [0.01, 3.58, -5.696], [2.507, 3.581, -5.696], [3.777, 4.434, -5.696], [2.517, 7.127, -5.667], [-0.0, 0.008, -5.668], [3.776, 0.884, -5.649], [1.259, 0.864, -5.621], [1.259, 5.346, -4.411], [-0.006, 6.224, -4.414], [0.001, 2.673, -4.411], [2.525, 6.222, -4.413], [2.52, 2.674, -4.412], [3.778, 5.333, -4.406], [3.778, 1.784, -4.4], [1.261, 1.781, -4.389], [0.0, 0.0, -3.147], [3.777, 4.451, -3.147], [0.0, 3.561, -3.147], [3.777, 0.89, -3.147], [2.518, 0.0, -3.147], [1.259, 4.451, -3.147], [2.518, 3.561, -3.147], [1.259, 0.89, -3.147], [1.259, 1.78, -1.888], [0.0, 6.231, -1.888], [1.259, 5.341, -1.888], [0.0, 2.67, -1.888], [3.777, 1.78, -1.888], [2.518, 6.231, -1.888], [3.777, 5.341, -1.888], [2.518, 2.67, -1.888], [2.518, 3.561, -0.629], [1.259, 0.89, -0.629], [2.518, 0.0, -0.629], [1.259, 4.451, -0.629], [0.0, 3.561, -0.629], [3.777, 0.89, -0.629], [0.0, 0.0, -0.629], [3.777, 4.451, -0.629], [3.777, 5.341, 0.629], [2.518, 2.67, 0.629], [3.777, 1.78, 0.629], [2.518, 6.231, 0.629], [1.259, 5.341, 0.629], [0.0, 2.67, 0.629], [1.259, 1.78, 0.629], [0.0, 6.231, 0.629], [0.0, 0.0, 1.888], [3.777, 4.451, 1.888], [0.0, 3.561, 1.888], [3.777, 0.89, 1.888], [2.518, 0.0, 1.888], [1.259, 4.451, 1.888], [2.518, 3.561, 1.888], [1.259, 0.89, 1.888], [1.259, 1.78, 3.147], [0.0, 6.231, 3.147], [1.259, 5.341, 3.147], [0.0, 2.67, 3.147], [3.777, 1.78, 3.147], [2.518, 6.231, 3.147], [3.777, 5.341, 3.147], [2.518, 2.67, 3.147], [3.776, 0.897, 4.402], [1.26, 0.898, 4.406], [1.26, 4.457, 4.416], [5.034, 3.572, 4.405], [2.517, 0.005, 4.402], [2.517, 3.567, 4.408], [5.038, 0.007, 4.402], [3.774, 4.459, 4.415], [3.78, 1.787, 5.65], [1.254, 1.792, 5.659], [1.26, 5.348, 5.671], [2.516, 2.674, 5.668], [5.034, 2.685, 5.67], [2.517, 6.232, 5.67], [5.039, 6.234, 5.67], [3.778, 5.35, 5.68], [3.776, 0.86, 6.876], [1.26, 0.891, 6.906], [2.514, 0.007, 6.929], [5.04, 0.01, 6.928], [1.262, 4.44, 6.954], [5.03, 3.585, 6.959], [2.526, 3.58, 6.954], [3.776, 4.462, 6.955], [3.777, 1.766, 8.051], [1.258, 5.402, 8.108], [1.259, 1.825, 8.106], [5.001, 2.64, 8.18], [2.552, 2.639, 8.178], [0.0, 6.223, 8.214], [2.518, 6.22, 8.215], [3.778, 5.36, 8.223], [5.032, 1.071, 9.804], [2.521, 1.071, 9.804], [3.776, 3.857, 10.163], [1.258, 5.577, 10.208], [1.258, 2.928, 11.494], [3.776, 6.436, 11.525], [3.776, 2.081, 12.309], [1.258, 0.197, 12.385], [5.037, 4.687, 13.21], [2.514, 4.687, 13.21], [3.776, 0.266, 14.197], [1.258, 2.027, 14.212], [1.258, 6.478, 15.112], [3.776, 2.918, 15.102], [3.776, 5.589, 16.002], [1.258, 3.827, 16.017], [5.032, 1.127, 17.004], [2.519, 1.127, 17.005]]}}, {"contact_face": "(100)", "contact_strains_percent": [3.7, -2.2], "area_angstrom2": 53.8, "formula": "C156Ir14Nb40", "electron_barrier_eV": 4.2, "hole_barrier_eV": 1.1, "interface_energy_J_per_m2": 3.87, "k_mesh": [4, 4, 1], "largest_force_eV_per_angstrom": 0.276, "relaxation_settled": true, "thickest_mixed_layer_angstrom": 0.0, "contact_atoms": 54, "contact_atoms_over_3.6_angstrom_from_the_semiconductors": 38, "structure_from_the_learned_potential": {"lattice_angstrom": [[0.0, 7.121, 0.0], [-7.553, 0.0, 0.0], [-0.009, 0.0, 33.822]], "species": ["Ir", "Ir", "Nb", "Nb", "Nb", "Nb", "Nb", "Nb", "Nb", "Nb", "Nb", "Ir", "Ir", "Nb", "C", "C", "C", "C", "C", "C", "C", "C", "C", "C", "C", "C", "C", "C", "C", "C", "C", "C", "C", "C", "C", "C", "C", "C", "C", "C", "C", "C", "C", "C", "C", "C", "C", "C", "C", "C", "C", "C", "C", "C", "C", "C", "C", "C", "C", "C", "C", "C", "C", "C", "C", "C", "C", "C", "C", "C", "C", "C", "C", "C", "C", "C", "C", "C", "C", "C", "C", "C", "C", "C", "C", "C", "C", "C", "C", "C", "C", "C", "C", "C", "C", "C", "C", "C", "C", "C", "C", "C", "C", "C", "C", "C", "C", "C", "C", "C", "C", "C", "C", "C", "C", "C", "C", "C", "C", "C", "C", "C", "C", "C", "C", "C", "C", "C", "C", "C", "C", "C", "C", "C", "C", "C", "C", "C", "C", "C", "C", "C", "C", "C", "C", "C", "C", "C", "C", "C", "C", "C", "C", "C", "C", "C", "C", "C", "C", "C", "C", "C", "C", "C", "C", "C", "C", "C", "C", "C", "Nb", "Ir", "Ir", "Nb", "Nb", "Nb", "Nb", "Nb", "Nb", "Nb", "Nb", "Nb", "Ir", "Ir", "Nb", "Nb", "Ir", "Ir", "Nb", "Nb", "Nb", "Nb", "Nb", "Nb", "Ir", "Ir", "Nb", "Nb", "Nb", "Nb", "Nb", "Nb", "Ir", "Ir", "Nb", "Nb", "Nb", "Nb", "Nb", "Nb"], "cartesian_positions_angstrom": [[-2.784, 2.413, -12.552], [-6.553, 5.926, -12.46], [-7.485, 1.514, -12.418], [-1.856, 6.855, -12.413], [-5.6, 3.276, -12.384], [-3.714, 5.088, -12.383], [-0.789, 4.189, -10.907], [-4.607, 0.584, -10.741], [-7.466, 6.991, -10.032], [-3.777, 3.232, -10.022], [-1.926, 1.514, -10.004], [-6.638, 2.436, -9.97], [-2.472, 5.888, -9.962], [-5.472, 5.179, -9.946], [-5.038, 0.024, -8.28], [-3.753, 0.87, -8.248], [-1.274, 4.438, -8.242], [-7.514, 3.627, -8.233], [-2.491, 0.003, -8.181], [-6.301, 0.874, -8.166], [-2.513, 3.575, -8.174], [-5.029, 3.627, -8.122], [-3.777, 4.426, -8.1], [-6.283, 4.466, -8.097], [-1.218, 0.819, -8.086], [-7.528, 0.02, -7.995], [-3.775, 1.792, -6.96], [-5.028, 6.246, -6.952], [-0.002, 2.676, -6.957], [-1.244, 5.342, -6.948], [-5.03, 2.662, -6.935], [-6.291, 1.806, -6.94], [-2.516, 2.657, -6.938], [-2.506, 6.222, -6.928], [-3.766, 5.376, -6.931], [-1.253, 1.798, -6.917], [-6.28, 5.357, -6.889], [-7.531, 6.209, -6.866], [-3.776, 0.893, -5.678], [-5.033, 0.017, -5.678], [-1.251, 4.444, -5.676], [-2.511, 3.563, -5.671], [-7.546, 3.566, -5.673], [-2.515, 7.131, -5.665], [-5.023, 3.57, -5.657], [-6.292, 0.9, -5.663], [-3.766, 4.458, -5.662], [-6.284, 4.454, -5.648], [-1.258, 0.897, -5.656], [0.001, 0.01, -5.631], [-3.772, 1.789, -4.406], [-1.256, 5.34, -4.406], [-5.031, 6.23, -4.412], [-6.29, 1.786, -4.403], [-5.032, 2.671, -4.407], [-2.513, 6.234, -4.407], [-2.513, 2.673, -4.407], [0.001, 2.668, -4.41], [-3.77, 5.346, -4.402], [0.004, 6.234, -4.395], [-1.257, 1.781, -4.405], [-6.291, 5.341, -4.395], [0.0, 0.0, -3.147], [-1.259, 4.451, -3.147], [0.0, 3.561, -3.147], [-1.259, 0.89, -3.147], [-5.036, 0.0, -3.147], [-6.294, 4.451, -3.147], [-5.036, 3.561, -3.147], [-6.294, 0.89, -3.147], [-2.518, 0.0, -3.147], [-3.777, 4.451, -3.147], [-2.518, 3.561, -3.147], [-3.777, 0.89, -3.147], [-6.294, 1.78, -1.888], [0.0, 6.231, -1.888], [-6.294, 5.341, -1.888], [0.0, 2.67, -1.888], [-3.777, 1.78, -1.888], [-5.036, 6.231, -1.888], [-3.777, 5.341, -1.888], [-5.036, 2.67, -1.888], [-1.259, 1.78, -1.888], [-2.518, 6.231, -1.888], [-1.259, 5.341, -1.888], [-2.518, 2.67, -1.888], [-5.036, 3.561, -0.629], [-6.294, 0.89, -0.629], [-5.036, 0.0, -0.629], [-6.294, 4.451, -0.629], [-2.518, 3.561, -0.629], [-3.777, 0.89, -0.629], [-2.518, 0.0, -0.629], [-3.777, 4.451, -0.629], [0.0, 3.561, -0.629], [-1.259, 0.89, -0.629], [0.0, 0.0, -0.629], [-1.259, 4.451, -0.629], [-3.777, 5.341, 0.629], [-5.036, 2.67, 0.629], [-3.777, 1.78, 0.629], [-5.036, 6.231, 0.629], [-1.259, 5.341, 0.629], [-2.518, 2.67, 0.629], [-1.259, 1.78, 0.629], [-2.518, 6.231, 0.629], [-6.294, 5.341, 0.629], [-7.553, 2.67, 0.629], [-6.294, 1.78, 0.629], [-7.553, 6.231, 0.629], [-2.518, 0.0, 1.888], [-3.777, 4.451, 1.888], [-2.518, 3.561, 1.888], [-3.777, 0.89, 1.888], [0.0, 0.0, 1.888], [-1.259, 4.451, 1.888], [0.0, 3.561, 1.888], [-1.259, 0.89, 1.888], [-5.036, 0.0, 1.888], [-6.294, 4.451, 1.888], [-5.036, 3.561, 1.888], [-6.294, 0.89, 1.888], [-1.259, 1.78, 3.147], [-2.518, 6.231, 3.147], [-1.259, 5.341, 3.147], [-2.518, 2.67, 3.147], [-6.294, 1.78, 3.147], [-7.553, 6.231, 3.147], [-6.294, 5.341, 3.147], [-7.553, 2.67, 3.147], [-3.777, 1.78, 3.147], [-5.036, 6.231, 3.147], [-3.777, 5.341, 3.147], [-5.036, 2.67, 3.147], [0.002, -0.002, 4.372], [-1.254, 0.893, 4.388], [-6.293, 4.448, 4.389], [-3.779, 4.452, 4.411], [-5.037, 3.563, 4.398], [-2.53, 3.552, 4.407], [-6.296, 0.898, 4.411], [-2.518, 0.009, 4.404], [-0.009, 3.564, 4.413], [-1.276, 4.443, 4.412], [-3.784, 0.89, 4.422], [-5.038, 0.009, 4.425], [-7.55, 6.201, 5.61], [-6.294, 5.356, 5.629], [-1.259, 1.793, 5.657], [-3.77, 5.378, 5.678], [-5.036, 2.659, 5.679], [-2.513, 6.222, 5.664], [-2.525, 2.646, 5.676], [-6.298, 1.81, 5.683], [-1.261, 5.334, 5.698], [-0.01, 2.675, 5.697], [-5.037, 6.235, 5.697], [-3.788, 1.782, 5.708], [-7.541, 0.011, 6.74], [-1.226, 0.815, 6.829], [-6.304, 4.458, 6.838], [-3.786, 4.426, 6.848], [-5.041, 3.629, 6.862], [-6.322, 0.871, 6.908], [-2.528, 3.566, 6.912], [-2.498, 7.124, 6.918], [-7.536, 3.617, 6.977], [-1.292, 4.428, 6.992], [-3.759, 0.866, 7.002], [-5.052, 0.032, 7.015], [-5.481, 5.169, 8.687], [-2.474, 5.88, 8.705], [-6.652, 2.439, 8.717], [-1.926, 1.509, 8.752], [-3.784, 3.226, 8.762], [-7.47, 6.986, 8.778], [-4.611, 0.577, 9.487], [-0.797, 4.185, 9.677], [-3.722, 5.084, 11.127], [-5.603, 3.267, 11.131], [-1.862, 6.852, 11.165], [-7.486, 1.504, 11.168], [-6.561, 5.919, 11.201], [-2.792, 2.406, 11.293], [-4.671, 0.605, 12.37], [-0.89, 4.166, 12.409], [-2.788, 5.956, 13.714], [-6.548, 2.396, 13.711], [-1.845, 1.484, 13.739], [-5.623, 5.059, 13.71], [-3.721, 3.293, 13.721], [-7.487, 6.851, 13.727], [-4.672, 0.614, 14.991], [-0.895, 4.175, 14.982], [-2.784, 2.395, 16.283], [-6.553, 5.95, 16.283], [-7.491, 1.499, 16.284], [-3.717, 5.057, 16.284], [-1.84, 6.85, 16.285], [-5.621, 3.297, 16.286], [-4.671, 0.613, 17.585], [-0.892, 4.175, 17.594], [-2.788, 5.959, 18.846], [-6.55, 2.4, 18.852], [-1.845, 1.488, 18.833], [-5.623, 5.064, 18.86], [-3.722, 3.296, 18.851], [-7.489, 6.856, 18.846], [-4.674, 0.613, 20.205], [-0.89, 4.175, 20.167]]}, "structure_relaxed_in_r2scan": {"lattice_angstrom": [[0.0, 7.121, 0.0], [-7.553, 0.0, 0.0], [0.004, -0.002, 33.782]], "species": ["Ir", "Ir", "Nb", "Nb", "Nb", "Nb", "Nb", "Nb", "Nb", "Nb", "Nb", "Ir", "Ir", "Nb", "C", "C", "C", "C", "C", "C", "C", "C", "C", "C", "C", "C", "C", "C", "C", "C", "C", "C", "C", "C", "C", "C", "C", "C", "C", "C", "C", "C", "C", "C", "C", "C", "C", "C", "C", "C", "C", "C", "C", "C", "C", "C", "C", "C", "C", "C", "C", "C", "C", "C", "C", "C", "C", "C", "C", "C", "C", "C", "C", "C", "C", "C", "C", "C", "C", "C", "C", "C", "C", "C", "C", "C", "C", "C", "C", "C", "C", "C", "C", "C", "C", "C", "C", "C", "C", "C", "C", "C", "C", "C", "C", "C", "C", "C", "C", "C", "C", "C", "C", "C", "C", "C", "C", "C", "C", "C", "C", "C", "C", "C", "C", "C", "C", "C", "C", "C", "C", "C", "C", "C", "C", "C", "C", "C", "C", "C", "C", "C", "C", "C", "C", "C", "C", "C", "C", "C", "C", "C", "C", "C", "C", "C", "C", "C", "C", "C", "C", "C", "C", "C", "C", "C", "C", "C", "C", "C", "Nb", "Ir", "Ir", "Nb", "Nb", "Nb", "Nb", "Nb", "Nb", "Nb", "Nb", "Nb", "Ir", "Ir", "Nb", "Nb", "Ir", "Ir", "Nb", "Nb", "Nb", "Nb", "Nb", "Nb", "Ir", "Ir", "Nb", "Nb", "Nb", "Nb", "Nb", "Nb", "Ir", "Ir", "Nb", "Nb", "Nb", "Nb", "Nb", "Nb"], "cartesian_positions_angstrom": [[-2.771, 2.327, -12.492], [-6.514, 5.896, -12.438], [-7.467, 1.456, -12.404], [-1.82, 6.789, -12.405], [-5.606, 3.248, -12.406], [-3.674, 4.989, -12.396], [-0.822, 4.113, -10.932], [-4.613, 0.544, -10.683], [-7.465, 6.949, -10.028], [-3.78, 3.154, -10.023], [-1.926, 1.425, -9.983], [-6.626, 2.418, -9.893], [-2.514, 5.75, -9.855], [-5.454, 5.165, -9.973], [-5.064, 0.037, -8.262], [-3.777, 0.871, -8.236], [-1.295, 4.437, -8.227], [-7.544, 3.615, -8.224], [-2.518, -0.003, -8.165], [-6.323, 0.889, -8.171], [-2.508, 3.552, -8.157], [-5.077, 3.615, -8.157], [-3.761, 4.446, -8.164], [-6.331, 4.479, -8.106], [-1.238, 0.82, -8.067], [-7.55, 0.017, -7.994], [-3.789, 1.784, -6.966], [-5.044, 6.231, -6.965], [-0.018, 2.685, -6.952], [-1.262, 5.331, -6.936], [-5.046, 2.667, -6.947], [-6.313, 1.807, -6.938], [-2.529, 2.65, -6.933], [-2.517, 6.214, -6.923], [-3.782, 5.359, -6.933], [-1.263, 1.792, -6.909], [-6.298, 5.353, -6.891], [-7.551, 6.204, -6.873], [-3.784, 0.887, -5.681], [-5.039, 0.008, -5.692], [-1.269, 4.441, -5.668], [-2.528, 3.557, -5.669], [-7.559, 3.567, -5.678], [-2.522, 7.12, -5.667], [-5.038, 3.56, -5.667], [-6.302, 0.894, -5.669], [-3.784, 4.449, -5.669], [-6.292, 4.449, -5.648], [-1.266, 0.895, -5.646], [-0.01, -0.001, -5.632], [-3.778, 1.782, -4.412], [-1.265, 5.342, -4.407], [-5.036, 6.236, -4.416], [-6.3, 1.782, -4.408], [-5.038, 2.666, -4.41], [-2.525, 6.231, -4.406], [-2.521, 2.671, -4.408], [-0.002, 2.678, -4.412], [-3.782, 5.343, -4.409], [-0.001, 6.229, -4.391], [-1.259, 1.785, -4.398], [-6.291, 5.342, -4.399], [0.0, 0.0, -3.147], [-1.259, 4.451, -3.147], [0.0, 3.561, -3.147], [-1.259, 0.89, -3.147], [-5.036, 0.0, -3.147], [-6.294, 4.451, -3.147], [-5.036, 3.561, -3.147], [-6.294, 0.89, -3.147], [-2.518, 0.0, -3.147], [-3.777, 4.451, -3.147], [-2.518, 3.561, -3.147], [-3.777, 0.89, -3.147], [-6.294, 1.78, -1.888], [0.0, 6.231, -1.888], [-6.294, 5.341, -1.888], [0.0, 2.67, -1.888], [-3.777, 1.78, -1.888], [-5.036, 6.231, -1.888], [-3.777, 5.341, -1.888], [-5.036, 2.67, -1.888], [-1.259, 1.78, -1.888], [-2.518, 6.231, -1.888], [-1.259, 5.341, -1.888], [-2.518, 2.67, -1.888], [-5.036, 3.561, -0.629], [-6.294, 0.89, -0.629], [-5.036, 0.0, -0.629], [-6.294, 4.451, -0.629], [-2.518, 3.561, -0.629], [-3.777, 0.89, -0.629], [-2.518, 0.0, -0.629], [-3.777, 4.451, -0.629], [0.0, 3.561, -0.629], [-1.259, 0.89, -0.629], [0.0, 0.0, -0.629], [-1.259, 4.451, -0.629], [-3.777, 5.341, 0.629], [-5.036, 2.67, 0.629], [-3.777, 1.78, 0.629], [-5.036, 6.231, 0.629], [-1.259, 5.341, 0.629], [-2.518, 2.67, 0.629], [-1.259, 1.78, 0.629], [-2.518, 6.231, 0.629], [-6.294, 5.341, 0.629], [-7.553, 2.67, 0.629], [-6.294, 1.78, 0.629], [-7.553, 6.231, 0.629], [-2.518, 0.0, 1.888], [-3.777, 4.451, 1.888], [-2.518, 3.561, 1.888], [-3.777, 0.89, 1.888], [0.0, 0.0, 1.888], [-1.259, 4.451, 1.888], [0.0, 3.561, 1.888], [-1.259, 0.89, 1.888], [-5.036, 0.0, 1.888], [-6.294, 4.451, 1.888], [-5.036, 3.561, 1.888], [-6.294, 0.89, 1.888], [-1.259, 1.78, 3.147], [-2.518, 6.231, 3.147], [-1.259, 5.341, 3.147], [-2.518, 2.67, 3.147], [-6.294, 1.78, 3.147], [-7.553, 6.231, 3.147], [-6.294, 5.341, 3.147], [-7.553, 2.67, 3.147], [-3.777, 1.78, 3.147], [-5.036, 6.231, 3.147], [-3.777, 5.341, 3.147], [-5.036, 2.67, 3.147], [-0.001, -0.004, 4.381], [-1.256, 0.891, 4.389], [-6.285, 4.451, 4.393], [-3.782, 4.445, 4.41], [-5.037, 3.557, 4.409], [-2.522, 3.558, 4.404], [-6.296, 0.894, 4.41], [-2.513, -0.003, 4.409], [0.004, 3.564, 4.412], [-1.261, 4.439, 4.411], [-3.772, 0.89, 4.423], [-5.028, 0.012, 4.424], [-7.54, 6.199, 5.618], [-6.283, 5.353, 5.636], [-1.253, 1.79, 5.65], [-3.775, 5.354, 5.675], [-5.037, 2.662, 5.686], [-2.513, 6.211, 5.661], [-2.518, 2.652, 5.669], [-6.304, 1.802, 5.682], [-1.255, 5.332, 5.68], [-0.006, 2.683, 5.687], [-5.031, 6.233, 5.697], [-3.777, 1.785, 5.71], [-7.537, 0.01, 6.738], [-1.224, 0.816, 6.808], [-6.318, 4.472, 6.846], [-3.751, 4.442, 6.906], [-5.064, 3.609, 6.897], [-6.31, 0.882, 6.913], [-2.5, 3.547, 6.898], [-2.504, 7.112, 6.905], [-7.531, 3.606, 6.966], [-1.283, 4.427, 6.966], [-3.764, 0.862, 6.974], [-5.05, 0.03, 7.0], [-5.447, 5.159, 8.715], [-2.506, 5.743, 8.595], [-6.62, 2.411, 8.637], [-1.919, 1.419, 8.724], [-3.772, 3.149, 8.763], [-7.458, 6.943, 8.772], [-4.607, 0.54, 9.421], [-0.816, 4.108, 9.676], [-3.667, 4.984, 11.137], [-5.599, 3.242, 11.147], [-1.814, 6.785, 11.147], [-7.46, 1.451, 11.146], [-6.507, 5.89, 11.18], [-2.765, 2.322, 11.233], [-4.627, 0.546, 12.31], [-0.861, 4.109, 12.379], [-2.749, 5.893, 13.709], [-6.52, 2.33, 13.695], [-1.802, 1.427, 13.717], [-5.57, 5.005, 13.702], [-3.688, 3.216, 13.704], [-7.457, 6.786, 13.714], [-4.641, 0.555, 14.974], [-0.853, 4.105, 14.954], [-2.747, 2.318, 16.262], [-6.514, 5.885, 16.262], [-7.459, 1.428, 16.262], [-3.676, 4.98, 16.261], [-1.802, 6.781, 16.262], [-5.582, 3.24, 16.262], [-4.642, 0.556, 17.549], [-0.853, 4.106, 17.57], [-2.75, 5.894, 18.814], [-6.521, 2.332, 18.829], [-1.803, 1.428, 18.806], [-5.571, 5.007, 18.821], [-3.689, 3.218, 18.82], [-7.458, 6.788, 18.81], [-4.629, 0.549, 20.213], [-0.863, 4.112, 20.146]]}}], "notes_on_the_results": {"notes": ["the search could add or remove atoms at the chemical potentials given, as if from a reservoir, and the interface energy includes what that gained; had the two crystals been their only source, with pure elements left over, the same cells would give 3.89 J/m², or less if those elements reacted in turn"]}, "run_times": ["structure search with the learned potential PET-MAD, 3 runs (130 to 210 atoms): 1,072 to 2,036 s each on 16 vCPUs (AMD EPYC).", "r²SCAN relaxation in our DFT code, 2 runs (130 to 210 atoms): 217 to 490 s each on 16 vCPUs (AMD EPYC).", "r²SCAN single point in our DFT code (130 atoms): 268 s on 16 vCPUs (AMD EPYC).", "r²SCAN single point in our DFT code (210 atoms): 188 s on 16 vCPUs (AMD EPYC)."]}